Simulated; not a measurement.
{"subject": "Segregation of F as an interstitial to the coincidence interface of Si-terminated NiSi2(111) with Ti-terminated TiN(111)", "series": ["Guests as interstitials at the coincidence interface of Si-terminated NiSi2(111) with Ti-terminated TiN(111), in which the guest changes", "F as an interstitial at the interfaces of NiSi2 (fluorite), in which the other material or the faces that meet changes"], "method": "Plane-wave PAW r²SCAN, at a cutoff of 570 eV, with no spin–orbit coupling, zero-point energy or entropy. The periodic cell has 189 sites and one guest for every 0.88 nm² of the interface, 10.1 Å from its images. Its size is fixed, and its second interface, whose atoms are held, is 16.0 Å away across the NiSi2. The learned potential PET-MAD proposed forms at the interface from 66 starts. r²SCAN relaxed 6 of those forms, mostly the likeliest to be lowest. The perfect crystal, in a cell of 96 sites, was searched likewise. Throughout, the perfect crystal included, the guest is an added atom. It may prefer another sort of site, which isn't compared here. A guest beside a vacancy wasn't tried, and a large one may lie lower there. Nor was it tried on the sites of the TiN or inside that, where it may lie lower. Relaxations ran to 0.015 eV/Å, looser than the program's default, on 4 k-points with a Gaussian smearing of 0.25 eV. Each energy is a single point on 27 k-points, at a smearing of 0.15 eV, with a search for lower electronic states, extrapolated to no smearing. In those the program solves a few k-points and interpolates to the rest, which isn't its default, and the search's trials take a coarser mesh. The other cells' meshes are about as dense. The other methods are such single points on r²SCAN's lowest structures, scaled to their own volume of NiSi2: PBEsol (510 eV, lengths × 1.0007) and RPBE (510 eV, lengths × 1.0174). Neighbours are an element's atoms up to 1.25 times as far as its nearest. A segregation energy is a form's energy less that of the guest's lowest form in the perfect crystal, so a negative one means that the interface binds it. Whether the guest would dissolve or precipitate isn't tested.", "known_errors": "In our tests on 6 cases at interfaces, twice the area moved the lowest segregation energy by 0.04 eV on average (8% of the mean size, and at most 0.11 eV), and the change in the work of separation by 0.07 eV on average (8% of the mean size, and at most 0.18 eV). Harder searches on other potentials found a form over 0.05 eV lower, in the bulk or at the interface, in none of 20 random cases, and on the faces in 4 of 20. None of those tests had a compound wire or SiO2. An added guest in a conducting compound has many forms. ", "lab_check": "Too few measurements could be compared to pass or fail our segregation energies at interfaces. Against the only one, a loosely measured enthalpy at Al's interface with Al₂O₃, r²SCAN bound the guest too weakly, by 57% of the measured size.", "clean_interface": {"method": "r²SCAN", "surface_cells_of_wire_and_partner": [7, 12], "angle_between_their_shortest_lattice_vectors_deg": 10.9, "wire_strain_percent": 0, "partner_principal_strains_percent": [-2.8, -2.8], "wire_thickness_A": 16.0, "partner_thickness_A": 9.5, "wire_atoms_in_a_full_layer": 21, "wire_atoms_added_at_the_interface": 0, "wires_outer_layers": [{"atoms": 21, "spacing_from_the_partners_first_layer_A": 2.79}], "pairs_across_the_interface": {"Ni-N": {"shortest_A": 3.99}, "Ni-Ti": {"shortest_A": 2.99, "within_3.41_A": {"pairs_per_nm2": 13.7, "mean_A": 3.09}}, "Si-N": {"shortest_A": 3.36}, "Si-Ti": {"shortest_A": 2.43, "within_3.25_A": {"pairs_per_nm2": 27.3, "mean_A": 2.75}}}, "a_layer_of_the_wire": "It has 3 planes, over which its values are means. The outermost plane is 2.09 Å from the partner's first layer.", "work_of_separation_J_m2": 3.46, "work_of_adhesion_against_a_perfect_face_J_m2": 3.46, "work_of_parting_one_layer_within_the_wire_J_m2": 2.17, "found_by": "learned potentials' searches over translations and the number of the wire's formula units, with the lowest forms relaxed in r²SCAN. The orientation and termination were chosen, and the interface was kept sharp."}, "in_the_perfect_crystal": [{"form": "interstitial", "r²SCAN": {"nearest_site_of_the_clean_cell_A": 2.33, "guest_to_neighbours_A": {"Si": [2.35, 2.35, 2.35, 2.35, 2.35, 2.35, 2.35, 2.35], "Ni": [2.75, 2.75, 2.75, 2.75, 2.75, 2.76]}, "guest_Voronoi_volume_A3": 10.1, "largest_move_of_the_host_A": 0.06, "guest_Bader_charge_e": -0.89, "guest_Hirshfeld_moment_muB": 0.0}, "PBEsol": {"guest_Hirshfeld_moment_muB": 0.0}, "RPBE": {"guest_Hirshfeld_moment_muB": 0.0}}, {"form": "interstitial", "r²SCAN": {"nearest_site_of_the_clean_cell_A": 1.38, "guest_to_neighbours_A": {"Si": [1.78, 1.78], "Ni": [2.04, 2.53]}, "guest_Voronoi_volume_A3": 12.3, "largest_move_of_the_host_A": 0.53, "guest_Bader_charge_e": -1.0, "guest_Hirshfeld_moment_muB": 0.0, "above_the_lowest_eV": 0.83}}], "at_the_interface": [{"form": "interstitial, on the plane", "such_places_per_nm2": 3.41, "r²SCAN": {"nearest_site_of_the_clean_cell_A": 1.81, "guest_to_neighbours_A": {"Ti": [1.97, 2.02, 2.04], "Ni": [2.49], "N": [2.64, 2.71, 2.81], "Si": [2.65, 2.71, 2.85, 3.05, 3.25]}, "guest_Voronoi_volume_A3": 11.6, "largest_move_of_the_host_A": 0.55, "guest_Bader_charge_e": -0.83, "guest_Hirshfeld_moment_muB": 0.0, "segregation_energy_eV": -2.59}, "PBEsol": {"guest_Hirshfeld_moment_muB": 0.0}, "RPBE": {"guest_Hirshfeld_moment_muB": 0.0}}, {"form": "interstitial, on the plane", "such_places_per_nm2": 3.41, "r²SCAN": {"nearest_site_of_the_clean_cell_A": 1.5, "guest_to_neighbours_A": {"Ti": [1.96, 2.02, 2.07], "Si": [2.62, 2.71, 2.91, 2.95, 3.22], "N": [2.64, 2.74, 2.78]}, "guest_Voronoi_volume_A3": 11.9, "largest_move_of_the_host_A": 1.52, "guest_Bader_charge_e": -0.83, "guest_Hirshfeld_moment_muB": 0.0, "segregation_energy_eV": -2.16}}, {"form": "interstitial, on the plane", "such_places_per_nm2": 3.41, "r²SCAN": {"nearest_site_of_the_clean_cell_A": 1.9, "guest_to_neighbours_A": {"Ti": [1.95, 1.99, 2.09], "N": [2.34], "Si": [2.34, 2.54, 2.69, 2.76], "Ni": [2.67, 3.05, 3.11]}, "guest_Voronoi_volume_A3": 10.3, "largest_move_of_the_host_A": 0.25, "guest_Bader_charge_e": -0.84, "guest_Hirshfeld_moment_muB": 0.0, "segregation_energy_eV": -1.94}}, {"form": "near a site of Si, whose atom it has pushed into a hole, on the plane", "such_places_per_nm2": 3.41, "r²SCAN": {"site_without_the_guest": {"neighbours": "3 Ni at a mean 2.31 Å, 3 Ti at a mean 2.76 Å and 3 Si at a mean 2.67 Å", "Voronoi_volume_A3": 14.0}, "guest_off_that_site_A": 1.31, "guest_to_neighbours_A": {"Ti": [2.02, 2.04, 2.11], "Ni": [2.54], "N": [2.73, 2.83, 2.84]}, "guest_Voronoi_volume_A3": 14.0, "largest_move_of_the_host_but_for_the_pushed_atom_A": 0.75, "guest_Bader_charge_e": -0.83, "guest_Hirshfeld_moment_muB": 0.0, "segregation_energy_eV": -1.64}}, {"form": "interstitial, on the plane", "such_places_per_nm2": 1.14, "r²SCAN": {"nearest_site_of_the_clean_cell_A": 1.8, "guest_to_neighbours_A": {"Ti": [2.0, 2.0, 2.0], "Ni": [2.23], "Si": [2.67, 2.67, 2.67], "N": [2.67, 2.67, 2.67]}, "guest_Voronoi_volume_A3": 10.7, "largest_move_of_the_host_A": 0.42, "guest_Bader_charge_e": -0.85, "guest_Hirshfeld_moment_muB": 0.0, "segregation_energy_eV": -1.37}}, {"form": "interstitial, on the plane", "such_places_per_nm2": 3.41, "r²SCAN": {"nearest_site_of_the_clean_cell_A": 1.39, "guest_to_neighbours_A": {"Ti": [1.99, 2.1, 2.11], "Ni": [2.36], "N": [2.43], "Si": [2.72, 2.85, 2.92, 3.37]}, "guest_Voronoi_volume_A3": 12.7, "largest_move_of_the_host_A": 1.56, "guest_Bader_charge_e": -0.84, "guest_Hirshfeld_moment_muB": 0.0, "segregation_energy_eV": -1.32}}], "lowest_form": {"segregation_energy_eV": {"r²SCAN": -2.59, "PBEsol": -2.08, "RPBE": -2.26}, "agreement": "The methods agree on the sign. In r²SCAN, PBEsol and RPBE the interface binds the guest. They span 0.51 eV, or 20% of the largest."}, "cohesion": {"method": "The cell is parted between its two materials by 13 Å of vacuum, with a dipole correction, and relaxed. The change in the work of separation is the guest's energy on the faces less that in its lowest form at the interface (Rice and Wang's measure), so a positive one strengthens it and a negative one embrittles it. This is ideal brittle parting, with no plasticity, and it matters only as far as the guest gathers there. r²SCAN relaxed 4 of the potential's forms on the faces. The two materials stay joined at the cell's second interface.", "lab_check": "This sort missed its lab check, of the sign of a guest's effect on adhesion. With the guest in the lowest form that counted on either face, r²SCAN (in some cases r²SCAN+rVV10) had the right sign in 12 of 13 cases where it lowers a measured adhesion, and in 6 of 11 where it raises one (3 of 11 before we found values on oxides' faces unsound, and stopped counting them). With the guest kept on the wire's face those were 9 of 13 and 9 of 11. Most of the measurements are loose, and a bare face can be far more reactive than a real one.", "doubts": ["Some of these results are doubtful; see the notes after them."], "with_the_guest_on_the_face_of_the_wire": {"form": "added, 1.6 Å beyond the outermost plane of the face of NiSi2", "r²SCAN": {"guest_to_neighbours_A": {"Si": [1.6]}, "largest_move_of_the_host_A": 0.05, "guest_Bader_charge_e": -0.88, "guest_Hirshfeld_moment_muB": 0.0, "change_in_work_function_eV": 0.29, "segregation_energy_eV": -4.14}, "PBEsol": {"guest_Hirshfeld_moment_muB": 0.0}, "RPBE": {"guest_Hirshfeld_moment_muB": 0.0}, "change_in_work_of_separation_eV_per_guest": {"r²SCAN": -1.55, "PBEsol": -1.57, "RPBE": -1.61}, "at_this_coverage": {"r²SCAN": {"J_m2": -0.28, "percent_of_the_clean_work": -8.2}}, "agreement": "The methods agree on the sign. In r²SCAN, PBEsol and RPBE it lowers the work of this parting, which isn't the easiest. They span 0.06 eV, or 4% of the largest."}, "with_the_guest_on_the_face_of_the_other_material": {"form": "added, 1.4 Å beyond the outermost plane of the face of TiN", "r²SCAN": {"guest_to_neighbours_A": {"Ti": [2.11, 2.12, 2.12], "N": [2.56]}, "largest_move_of_the_host_A": 0.05, "guest_Bader_charge_e": -0.81, "guest_Hirshfeld_moment_muB": 0.06, "change_in_work_function_eV": -0.06, "segregation_energy_eV": -5.11}, "PBEsol": {"guest_Hirshfeld_moment_muB": 0.04}, "RPBE": {"guest_Hirshfeld_moment_muB": 0.05}, "change_in_work_of_separation_eV_per_guest": {"r²SCAN": -2.52, "PBEsol": -2.55, "RPBE": -2.45}, "at_this_coverage": {"r²SCAN": {"J_m2": -0.46, "percent_of_the_clean_work": -13.3}}, "agreement": "The methods agree on the sign. In r²SCAN, PBEsol and RPBE it lowers the work of separation of the interface. They span 0.10 eV, or 4% of the largest."}, "notes_on_the_results": {"doubts": ["In r²SCAN, PBEsol and RPBE, on the faces, the cell without the guest is magnetic, and the guest can change its moments.", "The clean NiSi2 parts more easily within itself, so this isn't where the joint would break, and its own atoms may also gain by staying on the other face."]}}, "structure": {"about": "The lowest form at the interface, relaxed in r²SCAN, in Å, from the guest outwards. The interface is normal to z.", "cell": [[9.52, 3.298, 0.0], [-7.616, 6.596, 0.0], [0.0, 0.0, 25.485]], "atoms": "F 0.00 0.00 0.00; Ti -0.43 -1.66 0.97; Ti 1.56 0.70 1.09; Ti -1.33 1.24 0.93; Ni -0.34 1.35 -2.07; N 1.19 -1.02 2.11; Si -2.31 0.36 -1.25; N -1.66 -0.45 2.09; Si 2.53 -0.20 -0.95; N 0.24 1.77 2.16; Si -0.12 -0.85 -2.72; Si 1.74 2.23 -1.14; Si -0.05 -3.03 -1.18; Ni -2.02 -1.95 -1.78; Ti -0.07 0.08 3.34; Ti 2.46 -2.10 0.89; Ni 1.81 -1.98 -2.09; Ti -3.21 -1.07 0.87; Ti 0.62 3.40 1.01; Si -0.46 3.45 -1.20; N -0.68 -3.25 2.14; N 3.14 1.17 2.20; N -2.61 2.32 2.05; Si -2.10 2.46 -2.88; Ti 0.92 -2.66 3.34; Ti 2.81 -0.47 3.36; Ti -1.96 -2.12 3.35; Ti -2.24 -3.74 0.84; Ti -2.92 0.64 3.30; Ti 1.86 2.30 3.37; Si -0.06 1.34 -4.28; Ni 3.84 1.41 -1.83; Ti 0.59 -4.35 0.95; Ti 4.38 0.11 1.00; Ti -1.03 2.85 3.32; Ti 3.44 2.79 1.01; Ti -4.15 1.70 0.79; Si 3.72 -0.84 -2.88; Ni -4.02 1.42 -2.23; N 2.19 -3.78 2.05; N 4.06 -1.56 2.08; Si -3.90 -0.85 -2.74; N -0.38 -1.56 4.61; N 1.52 0.63 4.60; N -3.51 -2.67 2.12; N -4.47 0.08 2.07; N -1.35 1.19 4.59; Si 3.71 -3.09 -1.23; Si -2.00 -1.97 -4.16; Si 1.78 -1.96 -4.35; Ni -0.14 -0.92 -5.09; N 2.49 -2.12 4.60; N -3.21 -1.00 4.61; Si 3.65 1.39 -4.18; N 0.56 3.40 4.59; Si 5.63 0.13 -1.20; Si -5.75 0.49 -1.19; Ti 3.76 -3.21 3.27; Ni 1.80 2.42 -5.14; Ti -1.00 -4.84 3.33; Ti 5.37 -2.61 0.84; Ti -4.80 -1.56 3.34; Ni -2.00 2.41 -5.19; Ti 0.24 1.74 5.82; Ti 1.20 -1.03 5.88; Si -3.94 1.33 -4.45; Si 1.77 0.23 -5.84; Ti -1.65 -0.46 5.91; Si -1.99 0.21 -5.86; Ni 5.53 -1.96 -2.16; N 0.59 -4.29 4.60; N -2.27 -3.75 4.61; Ni 3.69 -0.84 -5.14; N 4.41 0.08 4.61; N -4.17 1.75 4.59; Ni -3.88 -0.91 -5.07; Si -0.14 -3.11 -5.86; Ti 5.67 -1.01 3.32; Ti 3.13 1.19 5.83; Ti -5.74 1.20 3.32; Ti -0.70 -3.19 5.91; Ti -2.60 2.30 5.88; Si -0.08 3.53 -5.84; Si -5.97 2.42 -2.77; N -0.08 0.12 7.10; Ti 2.16 -3.74 5.88; Ti 4.07 -1.55 5.88; Ti -3.53 -2.65 5.91; Ti -4.47 0.10 5.87; Si 5.60 -2.00 -4.40; Si -0.11 -0.94 -7.40; N 5.33 -2.65 4.60; N 6.93 -2.08 2.10; Si 3.66 -3.08 -5.84; N 1.85 2.30 6.97; N 2.78 -0.46 7.06; N -6.06 -0.45 4.59; N -7.31 0.63 2.15; N 0.90 -2.64 7.14; N -1.01 2.88 7.06; N -1.96 -2.10 7.18; N -2.92 0.65 7.14; Si 1.81 2.39 -7.42; Si 7.49 -0.87 -2.68; Si -1.98 2.39 -7.45; Si 5.60 0.22 -5.84; Ni -5.89 2.40 -5.10; Ni -7.87 1.33 -1.70; Si -5.82 0.19 -5.84; Ti 1.52 0.69 8.11; Si 3.68 -0.90 -7.42; Ni 1.77 0.17 -8.19; Si -3.88 -0.93 -7.39; Ni -1.99 0.19 -8.20; Ti -1.37 1.25 8.25; Ti -0.37 -1.49 8.34; N -0.98 -4.83 7.10; N 3.75 -3.20 7.11; N -4.82 -1.58 7.10; Ni -0.09 -3.14 -8.21; Ti 0.62 3.38 8.11; Si -7.78 1.22 -4.12; Ni -0.08 3.52 -8.19; Ti 2.51 -2.08 8.36; Ti -3.28 -1.02 8.34; Si -0.09 1.31 -8.98; Ni 7.51 -0.85 -5.03; N 5.66 -1.00 7.14; N -5.74 1.19 7.06; Ti 3.40 2.83 8.11; Ti 6.91 -2.08 5.87; Ti 0.64 -4.28 8.25; Ti 4.37 0.04 8.25; Si -2.00 -2.03 -8.90; Si 1.81 -2.03 -8.96; Ti -7.35 0.67 5.83; Ti -2.24 -3.77 8.34; Ni 3.69 -3.12 -8.14; Ti -4.21 1.77 8.36; Si -5.83 2.36 -7.40; Si 3.69 1.26 -8.97; Si -3.90 1.29 -8.95; Ni 5.60 0.17 -8.19; Ni -5.78 0.16 -8.19; Ti 5.34 -2.68 8.36; Si -1.93 -0.06 10.36; Si 1.84 -0.05 10.38; Si 7.52 -0.90 -7.37; Si 1.80 0.15 -10.52; Si -1.98 0.17 -10.51; Si 5.60 -2.04 -8.95; Si -0.22 -3.14 10.36; Si -0.19 3.48 10.38; Si -0.06 -3.17 -10.52; Si -0.06 3.46 -10.52; Ni 1.85 2.30 10.84; Ni -0.05 -1.03 11.30; Ni -0.07 1.28 -11.32; Ni -2.00 2.26 11.04; Si 3.75 -3.20 10.41; Ni -1.98 -2.06 -11.17; Si 3.72 -3.15 -10.47; Ni 1.85 -2.07 -11.28; Ni 3.81 -1.01 11.04; Si -5.63 0.18 10.38; Si -0.05 1.22 11.79; Si 5.78 0.21 10.36; Si -7.68 1.25 -8.98; Si 5.61 0.13 -10.51; Ni 3.69 1.22 -11.31; Ni -3.83 -0.98 11.30; Ni -3.89 1.27 -11.28; Si -0.08 -0.96 -11.96; Si -5.78 0.13 -10.52; Si 1.87 -2.10 11.88; Si -1.96 -2.10 12.01; Si 3.74 1.20 11.79; Si -1.98 2.32 -12.11; Si -3.88 1.22 11.88; Si 1.83 2.33 -12.22; Si -3.88 -0.97 -11.96; Ni -5.79 2.36 11.04; Si 3.74 -0.97 -12.11; Ni 5.61 -2.09 -11.27; Si 5.64 -2.12 11.88; Ni 7.52 -0.98 11.30; Si -5.79 2.34 -12.11; Ni -7.66 1.21 -11.32; Si -7.66 1.19 11.79; Si 7.54 -0.96 -11.96"}, "run_times": ["relaxations with the learned potential PET-MAD, which propose the guest's sites, 4 runs (96 to 189 atoms): 256 to 624 s each on 16 vCPUs (AMD EPYC).", "r²SCAN relaxation, 16 runs (96 to 190 atoms): 101 to 4,299 s each on 8 vCPUs (AMD EPYC, Intel Xeon).", "r²SCAN single point, with a search for lower electronic states, in the DFT code, 3 runs (96 to 97 atoms): 470 to 655 s each on 8 vCPUs (AMD EPYC).", "PBEsol stresses of the perfect crystal, for its lattice, in the DFT code (3 atoms): 6 s on 16 vCPUs (AMD EPYC).", "PBEsol single point, with a search for lower electronic states, in the DFT code, 2 runs (96 to 97 atoms): 281 to 307 s each on 8 vCPUs (AMD EPYC).", "RPBE stresses of the perfect crystal, for its lattice, in the DFT code (3 atoms): 6 s on 16 vCPUs (AMD EPYC).", "RPBE single point, with a search for lower electronic states, in the DFT code, 2 runs (96 to 97 atoms): 262 to 328 s each on 8 vCPUs (AMD EPYC).", "r²SCAN single point, with a search for lower electronic states, in the DFT code (189 atoms): 2,905 s on 16 vCPUs (Intel Xeon).", "r²SCAN single point, with a search for lower electronic states, in the DFT code, 10 runs (189 to 190 atoms): 67 to 334 s each on one H100.", "PBEsol single point, with a search for lower electronic states, in the DFT code, 6 runs (189 to 190 atoms): 30 to 100 s each on one H100.", "RPBE single point, with a search for lower electronic states, in the DFT code, 6 runs (189 to 190 atoms): 34 to 110 s each on one H100.", "r²SCAN relaxation, 6 runs (189 to 190 atoms): 33 to 74 s each on one H100."]}